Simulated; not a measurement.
{"formula": "NaTlBaCl6", "space_group": "P312", "property": "Bader charges", "method": {"name": "r²SCAN+rVV10, with Bader's analysis of the density", "program": "our DFT code", "known_error": "In our tests on over 100 crystals, our DFT code's and VASP's mean charges of an element differed by 0.01 e in the median, and by about 0.3 e at most, in perchlorates, where our DFT code's match a calculation with all the electrons."}, "notes": ["A Bader charge is not an oxidation state: in a salt it's usually smaller, and in an alloy it also counts how the atoms share the space.", "Our own script averages the atoms' charges, and gives any maximum of the density on a bond between two like atoms of a non-metal or metalloid to those atoms.", "The values leave out spin–orbit coupling.", "The remaining notes are on the crystal's structure and ground state.", "The gap of a halide in r²SCAN+rVV10 is typically 25 to 35% too narrow, by our tests."], "values": {"mean_charges_e": {"Na": 0.88, "Tl": 1.43, "Ba": 1.65, "Cl": -0.66}, "mean_basin_volumes_Å3": {"Na": 8.8, "Tl": 17.6, "Ba": 28.4, "Cl": 34.9}}, "structure": {"cell": {"a": 6.91, "c": 6.517}, "sites": [["Na", "1a", 0, 0, 0], ["Tl", "1c", "1/3", "2/3", 0], ["Ba", "1f", "2/3", "1/3", 0.5], ["Cl", "6l", 0.0389, 0.3482, 0.2315]], "relaxed_in": "r²SCAN+rVV10", "starting_structure": "a calculated one from the Alexandria database"}, "ground_state": {"method": "r²SCAN+rVV10", "program": "our DFT code", "energy_above_hull_meV_per_atom": 43, "magnetic_order": "none"}, "run_times": {"this_property": ["Our DFT code, r²SCAN+rVV10 single point with Bader charges (9 atoms, 150 k-points): 26 s on 4 vCPUs (Intel Xeon)."]}}